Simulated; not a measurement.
{"formula": "Rb3Ac3ThSe8", "space_group": "R-3m", "property": "electric field gradients and quadrupole couplings", "method": {"name": "r²SCAN+rVV10", "program": "dft", "known_error": "In our tests on 74 crystals, 83 quadrupole couplings of various elements lay typically 10% from the measured ones, and within 25% four times in five, though small ones can be far off."}, "notes": ["The gradients are for atoms at rest. Vzz is the tensor's principal value of largest size. A coupling is the size of eQVzz/h, for the isotope's tabulated quadrupole moment Q (Stone, IAEA, INDC(NDS)-0833, 2021). A site's number counts its element's sites in the structure's order.", "Spin–orbit coupling is left out, which can move the gradients at and beside Th. In our tests it moved some heavy elements' by next to nothing, and Bi's in Bi₂Se₃ by over half.", "We haven't compared a gradient at Ac and Th with measurement, so the known error doesn't cover it.", "The remaining notes are on the crystal's structure and ground state.", "The gap in r²SCAN+rVV10 is typically 20 to 30% too narrow, by our tests.", "With spin–orbit coupling a gap in r²SCAN+rVV10 is usually too narrow, so it needn't be nearer the real one than the gap without."], "values": {"sites": {"Rb": {"Vzz_1e21_V_per_m2": -3.12, "asymmetry": 0.04, "Vzz_axis": "along c", "isotope": "87Rb", "quadrupole_coupling_size_MHz": 10.1, "highest_NQR_line_MHz": 5.03}, "Ac": {"Vzz_1e21_V_per_m2": 14.1, "asymmetry": 0.29}, "Th": {"Vzz_1e21_V_per_m2": 11.6, "asymmetry": 0.0, "isotope": "229Th", "quadrupole_coupling_size_MHz": 871, "highest_NQR_line_MHz": 261}, "Se1": {"Vzz_1e21_V_per_m2": 1.75, "asymmetry": 0.0}, "Se2": {"Vzz_1e21_V_per_m2": 1.17, "asymmetry": 0.14}}}, "structure": {"cell": {"a": 9.035, "c": 23.917}, "sites": [["Rb", "9d", 0.5, 0, 0.5], ["Ac", "9e", 0.5, 0, 0], ["Th", "3a", 0, 0, 0], ["Se", "6c", 0, 0, 0.263], ["Se", "18h", 0.1575, 0.8425, 0.0667]], "relaxed_in": "r²SCAN+rVV10", "starting_structure": "a calculated one from the Alexandria database"}, "ground_state": {"method": "r²SCAN+rVV10", "program": "dft", "energy_above_hull_meV_per_atom": 43, "magnetic_order": "none"}, "notes_on_the_results": {"notes": ["Among the atoms of Rb, Vzz lies along 3 different directions."]}, "run_times": {"this_property": ["r²SCAN+rVV10 single point with electric field gradients (15 atoms, 4×4×4 k-mesh): 97 s on 4 vCPUs (Intel Xeon)."]}}